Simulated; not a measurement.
{"formula": "Sr2ScRuO6", "space_group": "Fm-3m", "property": "refractive index and optical absorption", "method": {"name": "r²SCAN by independent particles, moved to HSE06's gap, without excitons, local fields, phonons or spin–orbit coupling", "program": "dft", "known_error": "We have no test on magnets, and in our tests on 54 other crystals with direct gaps over 1.2 eV, it missed the refractive index measured below the gap by 3% on average."}, "notes": ["The onsets share the error of HSE06's gap. In our one test on a magnet of a 4d or 5d metal HSE06's gap was about 2 eV wider than the measured one, and in 44 magnetic insulators of 3d metals it missed by 0.7 eV on average.", "The remaining notes are on the crystal's structure and ground state.", "r²SCAN can choose the wrong magnetic order, or give one to a crystal that really has none."], "caution": "Some of these results are doubtful; see the notes after them.", "values": {"refractive_index_at_long_wavelengths": 2.32, "electronic_permittivity": 5.36, "refractive_index_at_589_nm": 2.52, "abbe_number": null, "onset_of_direct_absorption_at_1_per_μm_eV": 2.85, "onset_above_band_gap_eV": 0.95, "onset_of_direct_absorption_at_10_per_μm_eV": 2.95, "direct_absorption_at_589_nm_per_μm": 0, "efficiency_of_an_ideal_solar_cell_0.5_μm_thick_by_direct_absorption_percent": 6.0}, "structure": {"cell": {"a": 7.982}, "sites": [["Sr", "8c", 0.25, 0.25, 0.25], ["Sc", "4a", 0, 0, 0], ["Ru", "4b", 0.5, 0.5, 0.5], ["O", "24e", 0.2576, 0, 0]], "relaxed_in": "r²SCAN", "starting_structure": "a calculated one from the Alexandria database"}, "ground_state": {"method": "r²SCAN", "program": "dft", "energy_above_hull_meV_per_atom": 8, "magnetic_order": "antiferromagnetic"}, "notes_on_the_results": {"notes": ["Every transition is moved up by 1.24 eV, which makes the least direct gap 2.18 eV, as in HSE06. The band gap in HSE06 is 1.90 eV, and without phonons nothing is absorbed between the two.", "The transition across r²SCAN's least direct gap is weak: its Kane energy 2|p|²/m is 0.02 eV, as a mean over polarisations. That is summed over the 2 transitions within about 0.03 eV of the lowest. The first transition at that point whose mean Kane energy is 1 eV or more lies 1.15 eV higher.", "Direct absorption that is under 1 per μm, but can still matter in a thick piece, begins at the least direct gap of 2.18 eV.", "Some polarisation reaches 1 per μm at 2.84 eV, and at 2.93 eV all of them do, a spread of 0.09 eV.", "Up to 9 eV, the mean ε₂, smoothed, has 5 peaks, of which the lowest in energy and the most prominent are 8.8 at 3.1 eV, 6.6 at 4.4 eV, 5.2 at 6.9 eV and 6.1 at 7.7 eV.", "The mean index rises by 0.2718 from 656 to 486 nm, for an Abbe number of 5.6, which doesn't count, since the crystal absorbs at or near those wavelengths.", "Sunlight (AM1.5G) offers 17.0 mA/cm² above the band gap of 1.90 eV, of which a film 500 nm thick on a mirror, with no reflection at its front, absorbs 4.2 by direct transitions. With only the radiative loss of a perfect absorber with that gap, a film's efficiency would be 6.0%. That is as uncertain as the absorption near the edge.", "The shift exceeds the gap that it corrects, so the strength of the absorption near the edge is uncertain. Where that absorption is strong, the index is uncertain too, even at long wavelengths. In a magnet one shift for all transitions is crude, and those within an ion's own shell, which colour many such crystals, are missing. Its magnetic order, with its orbitals, has less symmetry than the given structure, and so adds to any difference between polarisations. Domains, or warmth, would average that part out.", "The order of its spins splits polarisations that the given structure makes alike, so the spread of the onsets is unsure, and the birefringence may owe something to that order.", "The remaining notes are on the crystal's structure and ground state.", "The crystal lies 8 meV per atom above another structure of this formula, one from OQMD in space group C2/m.", "Without a U, the gap in r²SCAN of a compound with moments on an open d shell can be several times too narrow.", "The ground state leaves out spin–orbit coupling, which is strong on Ru, and can change or remove the moments, and with them the order and any gap."]}, "run_times": {"this_property": ["HSE06 single point (20 atoms, 32 k-points, spin-polarised): 29 s on 16 vCPUs (AMD EPYC).", "r²SCAN single point with independent-particle optics, 2 runs (20 atoms, 150 k-points, spin-polarised): 31 s (1 k-point for the optics, 66 empty bands) and 6.2 min (97 empty bands) on 16 vCPUs (AMD EPYC).", "Together these used 1.9 vCPU-hours."]}}